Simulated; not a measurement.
{"material": "amorphous Ti₀.₈Zr₀.₂O₁.₂₂N₀.₅₂ on 4H-SiC", "family": "amorphous insulators on GaN and silicon carbide", "design": {"channel": "4H-SiC", "host": "Ti", "guest": "Zr", "share": 0.2, "nitrogen": 0.3}, "what": "one cell of amorphous Ti₀.₈Zr₀.₂O₁.₂₂N₀.₅₂", "formula": "Ti31Zr8N20O48", "method": "Quenched from the melt with the learned potential PET-MAD, which also gave the vibrations, and relaxed with its cell in r²SCAN (our DFT code). The gap with vibrations is from one snapshot, so its difference from the gap at rest is noisy. A gap is at Γ. It passes over one filled level for every 20 anions, and up to as many empty ones that are spread over fewer than ten atoms. The optical permittivity is from r²SCAN in VASP.", "check_against_measurements": {"summary": "Barriers for holes were compared with 18 photoemission values from three groups, mostly of simple oxides on GaN. A change of insulator within one group's values was 0.63 eV off, against 1.03 eV for predicting no change, but among the metal oxides alone it was hardly better than predicting no change. Barriers for electrons failed the same check (1.6 eV off, no better than no change), and oxynitrides, the interface's own dipole and the other properties are unchecked.", "properties": {"barrier for holes": {"bar": "missed, with an error in a change of 0.63 eV, where 0.5 was allowed and predicting no change gives 1.03", "least_change_taken_as_resolved": "0.65 eV"}}, "failed": {"barrier for electrons": "an error in a change of 1.63 eV, against a bar of 0.50 and 1.60 for predicting no change"}}, "known_limit": "Against 12 measured cases on GaN and SiC, ten of this method's conduction edges were within about 0.8 eV, as often high as low. MgO's was about 3 eV too low, and that of an oxide of Al and Ti 1.5 eV too high. So a change in the barrier for electrons between insulators was no better than predicting none.", "caveats": ["By our own rule, a cell is partly crystallised if its cations' strongest Bragg peak is over half a perfect crystal's. Glassy ones have 0.15 to 0.4 of it, and some lie between.", "The hybrid's gaps of these glasses can miss those of real films by about 2 eV either way. Silica's is 9.9 eV against a measured 8.9 (Afanas'ev and Stesmans, 2000), and MgO's barriers on GaN are 2.3 eV for holes and 0.1 for electrons, against a measured 1.2 and 2.8 (Supardan and colleagues, 2019)."], "quench_ps": 13.8, "partly_crystallised": false, "gap_ev": {"r2scan": 2.349, "hse06": 3.286, "dielectric_dependent_pbe0": 3.323, "dielectric_dependent_pbe0_with_vibrations": 3.058}, "cations": {"Ti": {"anions_around": 5.774, "median_bond_angstrom": 1.988}, "Zr": {"anions_around": 6.5, "median_bond_angstrom": 2.191}}, "largest_force_left_ev_angstrom": 0.038, "structure_from_learned_potential": {"lattice_angstrom": [[10.899, 0.0, 0.0], [0.0, 10.899, 0.0], [0.0, 0.0, 10.899]], "sites_fractional": [["O", 0.5986, 0.0973, 0.142], ["Zr", 0.4174, 0.2727, 0.494], ["O", 0.4592, 0.8354, 0.9129], ["O", 0.9709, 0.6311, 0.8189], ["Ti", 0.0292, 0.9482, 0.1586], ["Ti", 0.6967, 0.1673, 0.8792], ["Ti", 0.7338, 0.2518, 0.1634], ["Ti", 0.6399, 0.3775, 0.3693], ["Ti", 0.257, 0.0936, 0.992], ["Ti", 0.4435, 0.2851, 0.9349], ["N", 0.7588, 0.2333, 0.3422], ["N", 0.6845, 0.9986, 0.9233], ["O", 0.2758, 0.8931, 0.4171], ["O", 0.6574, 0.2186, 0.7286], ["O", 0.1221, 0.0401, 0.5665], ["O", 0.4744, 0.4547, 0.3879], ["O", 0.1248, 0.298, 0.1108], ["Ti", 0.4598, 0.119, 0.2272], ["O", 0.8791, 0.037, 0.4651], ["O", 0.3054, 0.6629, 0.9686], ["O", 0.7171, 0.451, 0.8516], ["O", 0.6729, 0.9443, 0.4175], ["O", 0.3605, 0.9763, 0.0963], ["Ti", 0.1672, 0.2075, 0.2725], ["O", 0.4614, 0.9626, 0.3098], ["N", 0.0471, 0.3198, 0.3424], ["O", 0.5329, 0.5845, 0.9707], ["O", 0.3113, 0.4198, 0.5779], ["N", 0.4615, 0.3878, 0.7916], ["N", 0.6179, 0.2863, 0.9921], ["N", 0.1387, 0.8244, 0.2077], ["O", 0.8693, 0.9146, 0.2318], ["Ti", 0.1956, 0.6798, 0.1173], ["Ti", 0.8901, 0.3211, 0.4214], ["Ti", 0.9656, 0.2238, 0.0232], ["Zr", 0.7722, 0.5814, 0.2452], ["O", 0.4591, 0.1122, 0.9163], ["N", 0.094, 0.5373, 0.0226], ["O", 0.971, 0.8625, 0.7467], ["Ti", 0.4922, 0.7255, 0.0636], ["O", 0.8364, 0.1192, 0.0931], ["Ti", 0.9833, 0.7166, 0.6394], ["O", 0.787, 0.0234, 0.67], ["O", 0.3244, 0.1891, 0.1428], ["N", 0.8846, 0.351, 0.1037], ["O", 0.6061, 0.3151, 0.5395], ["O", 0.8209, 0.7, 0.6202], ["Ti", 0.1179, 0.9445, 0.4307], ["Ti", 0.5255, 0.9724, 0.987], ["N", 0.9901, 0.8401, 0.5002], ["Zr", 0.709, 0.1242, 0.5329], ["Ti", 0.3929, 0.5501, 0.8591], ["Ti", 0.3267, 0.8277, 0.7761], ["N", 0.7402, 0.7331, 0.3635], ["O", 0.5002, 0.7461, 0.4144], ["Ti", 0.0544, 0.9341, 0.8878], ["Zr", 0.653, 0.6946, 0.5519], ["O", 0.5157, 0.2351, 0.3282], ["Ti", 0.6205, 0.3968, 0.714], ["O", 0.8603, 0.2088, 0.8726], ["O", 0.0321, 0.3356, 0.8988], ["Ti", 0.1299, 0.647, 0.872], ["Zr", 0.9011, 0.4841, 0.9078], ["O", 0.8748, 0.241, 0.5763], ["N", 0.2311, 0.9722, 0.8538], ["N", 0.2605, 0.2346, 0.883], ["Ti", 0.3016, 0.8901, 0.2359], ["Ti", 0.2117, 0.0865, 0.7114], ["O", 0.1113, 0.7875, 0.9727], ["O", 0.519, 0.0955, 0.5285], ["Ti", 0.7688, 0.9577, 0.0655], ["O", 0.0311, 0.0786, 0.7686], ["N", 0.0965, 0.0501, 0.2877], ["O", 0.9139, 0.9056, 0.0041], ["Ti", 0.2704, 0.3396, 0.7226], ["Ti", 0.9438, 0.9904, 0.6316], ["Zr", 0.044, 0.456, 0.2055], ["Ti", 0.1911, 0.3917, 0.9722], ["Ti", 0.2346, 0.5915, 0.6209], ["Ti", 0.9588, 0.2717, 0.7293], ["N", 0.2237, 0.4919, 0.8068], ["N", 0.7887, 0.4641, 0.4015], ["N", 0.0874, 0.0627, 0.0287], ["O", 0.3347, 0.9423, 0.654], ["Ti", 0.6479, 0.4658, 0.0209], ["O", 0.1223, 0.2692, 0.6767], ["N", 0.3593, 0.7387, 0.1843], ["Ti", 0.8412, 0.8844, 0.3941], ["N", 0.6099, 0.8547, 0.1101], ["N", 0.6581, 0.4167, 0.1935], ["O", 0.9509, 0.6058, 0.2356], ["O", 0.0742, 0.5835, 0.5802], ["Ti", 0.6031, 0.8163, 0.2911], ["O", 0.7822, 0.5692, 0.0427], ["O", 0.5702, 0.6488, 0.2101], ["O", 0.5625, 0.8309, 0.6269], ["O", 0.3389, 0.1896, 0.6505], ["Zr", 0.3861, 0.6023, 0.333], ["O", 0.2887, 0.1968, 0.3856], ["O", 0.2176, 0.5519, 0.2373], ["Zr", 0.4576, 0.9245, 0.5091], ["O", 0.2945, 0.6483, 0.4793], ["O", 0.3988, 0.6579, 0.7351], ["O", 0.9065, 0.4215, 0.7272], ["O", 0.3579, 0.416, 0.0128], ["O", 0.6081, 0.5381, 0.6295], ["N", 0.1844, 0.7366, 0.7263]]}, "structure_after_r2scan": {"lattice_angstrom": [[10.812, 0.069, -0.251], [0.069, 11.035, 0.09], [-0.251, 0.09, 10.905]], "sites_fractional": [["O", 0.6072, 0.0897, 0.1484], ["Zr", 0.4201, 0.2701, 0.4987], ["O", 0.4534, 0.8336, 0.9114], ["O", 0.97, 0.6284, 0.8103], ["Ti", 0.0268, 0.9553, 0.1585], ["Ti", 0.6984, 0.1655, 0.8858], ["Ti", 0.7377, 0.2529, 0.1564], ["Ti", 0.6366, 0.3724, 0.3622], ["Ti", 0.2602, 0.0953, 0.9947], ["Ti", 0.4453, 0.286, 0.9332], ["N", 0.7596, 0.2339, 0.3398], ["N", 0.6787, 0.9968, 0.9253], ["O", 0.2771, 0.8916, 0.4165], ["O", 0.641, 0.2201, 0.7416], ["O", 0.1213, 0.0455, 0.5701], ["O", 0.4688, 0.4455, 0.3845], ["O", 0.1257, 0.3018, 0.1104], ["Ti", 0.4677, 0.1112, 0.228], ["O", 0.8786, 0.0354, 0.4653], ["O", 0.3096, 0.6582, 0.973], ["O", 0.7145, 0.4481, 0.8548], ["O", 0.6726, 0.9408, 0.4195], ["O", 0.3628, 0.9718, 0.0956], ["Ti", 0.1665, 0.2073, 0.2724], ["O", 0.4605, 0.9607, 0.3127], ["N", 0.0443, 0.3205, 0.3366], ["O", 0.5349, 0.588, 0.9722], ["O", 0.3123, 0.4202, 0.5784], ["N", 0.4626, 0.3923, 0.7941], ["N", 0.623, 0.282, 0.9989], ["N", 0.1369, 0.8275, 0.1943], ["O", 0.8707, 0.9187, 0.235], ["Ti", 0.1971, 0.6856, 0.1119], ["Ti", 0.8914, 0.3215, 0.4202], ["Ti", 0.9665, 0.2263, 0.02], ["Zr", 0.7711, 0.5808, 0.2485], ["O", 0.4516, 0.1126, 0.9293], ["N", 0.0933, 0.5377, 0.0182], ["O", 0.9737, 0.8687, 0.745], ["Ti", 0.4863, 0.7221, 0.0652], ["O", 0.8371, 0.1207, 0.0866], ["Ti", 0.9934, 0.7212, 0.6329], ["O", 0.7851, 0.0325, 0.6683], ["O", 0.3178, 0.1777, 0.1539], ["N", 0.8818, 0.3501, 0.0953], ["O", 0.6122, 0.3098, 0.5386], ["O", 0.8268, 0.71, 0.6142], ["Ti", 0.1217, 0.9503, 0.4371], ["Ti", 0.5207, 0.9677, 0.9869], ["N", 0.9986, 0.8413, 0.4954], ["Zr", 0.7074, 0.1231, 0.52], ["Ti", 0.3956, 0.5496, 0.8591], ["Ti", 0.32, 0.8317, 0.7786], ["N", 0.7439, 0.7344, 0.3607], ["O", 0.5036, 0.7433, 0.415], ["Ti", 0.0512, 0.9375, 0.8902], ["Zr", 0.6569, 0.6903, 0.5514], ["O", 0.5162, 0.2251, 0.3339], ["Ti", 0.6216, 0.3954, 0.7143], ["O", 0.8611, 0.2081, 0.8687], ["O", 0.0305, 0.3389, 0.8965], ["Ti", 0.1288, 0.6439, 0.8679], ["Zr", 0.8999, 0.4878, 0.9046], ["O", 0.8762, 0.2385, 0.5736], ["N", 0.2294, 0.975, 0.8529], ["N", 0.2597, 0.2384, 0.8859], ["Ti", 0.2989, 0.8916, 0.2354], ["Ti", 0.2108, 0.0928, 0.7139], ["O", 0.1157, 0.7859, 0.9615], ["O", 0.5174, 0.0905, 0.5334], ["Ti", 0.7669, 0.9575, 0.0691], ["O", 0.029, 0.0848, 0.7679], ["N", 0.0992, 0.0502, 0.2898], ["O", 0.9152, 0.9088, 0.007], ["Ti", 0.2674, 0.3425, 0.7184], ["Ti", 0.9421, 0.9983, 0.6342], ["Zr", 0.0508, 0.4595, 0.204], ["Ti", 0.1935, 0.3922, 0.9706], ["Ti", 0.238, 0.5937, 0.6202], ["Ti", 0.9553, 0.2741, 0.7294], ["N", 0.2232, 0.4918, 0.8069], ["N", 0.784, 0.4617, 0.4031], ["N", 0.0886, 0.0654, 0.0276], ["O", 0.3378, 0.9401, 0.6561], ["Ti", 0.6511, 0.4666, 0.0205], ["O", 0.1185, 0.2727, 0.6753], ["N", 0.3577, 0.7425, 0.1873], ["Ti", 0.8441, 0.8819, 0.3955], ["N", 0.6088, 0.8515, 0.1112], ["N", 0.6544, 0.4163, 0.1904], ["O", 0.9499, 0.5993, 0.2397], ["O", 0.0743, 0.586, 0.575], ["Ti", 0.6023, 0.8167, 0.2927], ["O", 0.783, 0.5696, 0.0431], ["O", 0.5678, 0.6474, 0.2116], ["O", 0.5695, 0.8229, 0.6292], ["O", 0.3394, 0.1921, 0.6567], ["Zr", 0.3871, 0.6008, 0.3356], ["O", 0.2826, 0.2045, 0.3947], ["O", 0.2188, 0.5566, 0.2358], ["Zr", 0.4611, 0.9202, 0.5146], ["O", 0.298, 0.6457, 0.4793], ["O", 0.396, 0.6564, 0.7356], ["O", 0.8906, 0.4197, 0.7252], ["O", 0.3648, 0.4099, 0.0151], ["O", 0.6094, 0.5346, 0.6257], ["N", 0.1796, 0.7356, 0.721]]}, "run_times": ["r²SCAN and HSE06 on the channel's crystal in our DFT code (8 atoms): 8 s on 16 vCPUs (Intel Xeon).", "melt, quench and vibrations of the glass with PET-MAD, 6 runs (107 atoms): 1,417 to 2,162 s each on 4 vCPUs (AMD EPYC).", "r²SCAN relaxation of the glass in our DFT code, 6 runs (107 atoms): 285 to 845 s each on 16 vCPUs (Intel Xeon).", "levels of the glass in our DFT code, once with HSE06 and twice with dielectric-dependent PBE0, 6 runs (107 atoms): 449 to 634 s each on 16 vCPUs (Intel Xeon).", "melt and quench of the insulator on the channel with PET-MAD, 10 runs (277 atoms): 744 to 2,026 s each on 16 vCPUs (AMD EPYC).", "r²SCAN relaxation of the stack in our DFT code, 10 runs (373 atoms): 238 to 702 s each on 16 vCPUs (Intel Xeon)."]}